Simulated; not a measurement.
{"formula": "K2Zn3AlF12", "space_group": "R-3m", "property": "magnetic ordering temperature, exchange couplings and magnons", "method": {"name": "r²SCAN linear response, with a classical Monte Carlo", "program": "The DFT code and UppASD 6.0.2", "known_error": "Our tests had too few crystals with such spins to give its error, but a weak ferromagnet's temperature can be over ten times too high."}, "notes": ["These values belong to the calculated collinear order, which may well not be the real one, and another order would have others.", "The spins are turned slightly, with all the electrons free to relax, and the energy is mapped on E = −Σ J e·e over pairs of unit vectors, so a positive J favours parallel spins.", "The response is on a k-mesh of 343 points, with 192 empty bands and a smearing of 0.1 eV.", "The Curie–Weiss temperature is much rougher than an ordering temperature, and can have the wrong sign where couplings compete.", "An element's sites are numbered as they come in the structure.", "The remaining notes are on the crystal's structure and ground state.", "Without a U, r²SCAN can turn an insulating oxide or halide with moments into a metal.", "r²SCAN can give a metal moments that are too large, or that the real one lacks, and can choose the wrong order."], "caution": "Some of these results are doubtful; see the notes after them.", "values": {"curie_temperature_K": null}, "structure": {"cell": {"a": 7.129, "c": 17.664}, "sites": [["K", "6c", 0, 0, 0.3426], ["Zn", "9d", 0.5, 0, 0.5], ["Al", "3a", 0, 0, 0], ["F", "18h", 0.1211, 0.8789, 0.9433], ["F", "18h", 0.1289, 0.8711, 0.198]], "relaxed_in": "r²SCAN", "starting_structure": "a calculated one from the Alexandria database"}, "ground_state": {"method": "r²SCAN", "program": "dft", "energy_above_hull_meV_per_atom": 22, "magnetic_order": "ferromagnetic", "kind_of_order_is_decided_in_this_method": false}, "notes_on_the_results": {"notes": ["None of the figures below is given as a value, since its spins lie on molecules or small clusters, whose atoms turn together, and the model takes each atom for a spin of its own.", "An oxide or a halide without a gap is often a false metal, whose couplings can be far from the real crystal's.", "In this calculation it is a metal. Its spins are Zn 0.17 and F2 0.06 μB, with what they induce around them.", "The chief couplings in meV, each with the first atom's number of such neighbours: Zn–F2 +14.4 (4 at 1.95 Å), −0.6 (2 at 3.69 Å), −0.35 (4 at 4.40 Å); F2–F2 +1.5 (2 at 2.76 Å), +0.9 (2 at 2.76 Å), +2.3 (2 at 3.90 Å); Zn–Zn +2.2 (4 at 3.56 Å), +0.01 (8 at 8.02 Å). They are chosen by strength, number and nearness, and the strongest left out is Zn–Zn −1.2 (4 at 6.17 Å).", "All of one atom's couplings add up to: Zn +53.8, F2 +31.9 meV. The model fades them out between 7 and 14 Å, and each sum is of the faded ones, though the chief couplings are given whole.", "This order isn't quite stable in the model, but cooling it in UppASD finds nothing that is lower by a thousandth of its energy.", "In a classical Monte Carlo (UppASD) it is disordered even at a twenty-fifth of the 158 K of mean field, so no ordering temperature or magnons are given. The Curie–Weiss temperature is +122 K.", "The remaining notes are on the crystal's structure and ground state.", "The crystal's relaxation moved far from the starting structure.", "The magnetic order is undecided, since a rougher run with opposed spins, which are slight within the atomic spheres, ended near or below parallel spins and wasn't followed up."]}, "run_times": {"this_property": ["r²SCAN single point (18 atoms, 4×4×4 k-mesh, spin-polarised, light settings): 15 s on 4 vCPUs (Intel Xeon).", "r²SCAN single point with exchange couplings (18 atoms, 7×7×7 k-mesh, spin-polarised): 64 min on 16 vCPUs (Intel Xeon).", "UppASD, classical Heisenberg Monte Carlo temperature scan with the model's ground state and spin waves (9 spins and 1,791 couplings per cell, supercells of some thousands of spins): 15 s on 16 vCPUs (AMD EPYC).", "Together these used 17 vCPU-hours."]}}